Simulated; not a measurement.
{"formula": "Y5CuAu4", "space_group": "P4/mmm", "property": "relaxed structure and formation energy", "method": {"name": "r²SCAN", "program": "our DFT code", "known_error": "On alloys and other crystals with few anions or none in our tests, it missed measured formation enthalpies by 0.05 eV per atom and volumes by 1.5% on average. Its competing phases and elements may have used any of our builds. Put on one zero, their energies agreed within 0.13 meV per atom in nine of ten, but about one magnetic run in fifty ended in another state."}, "notes": ["A learned potential took the relaxation's first steps, and DFT finished it. No distortion of lower symmetry was looked for, except any that an order of spins or orbitals brings, so the crystal may be unstable against one.", "The values with spin–orbit coupling rest on a further run, with no atom moved. All the others leave it out. In our tests on six compounds, our DFT code and VASP differed by 0.01 eV per atom on average in the coupling's effect on the formation energy.", "The hull is built from a list of measured and predicted phases of these elements, in the same method. Most of those were relaxed by a learned potential and then loosely by DFT, which in a few left the potential's cell as it was.", "In our tests the cohesive energies of 22 transition metals missed by 0.4 eV per atom on average, and a compound carries its elements' errors in proportion.", "The states at the Fermi level are averaged over about 0.1 eV.", "A label such as Y1 counts that element's sites, in the structure's order.", "The formation energy is relative to hcp Y (ferromagnetic in r²SCAN, unlike the real metal; the moments lower that metal by about 40 meV per Y atom), fcc Cu and fcc Au.", "Our list of phases has no other structure of this formula, so none was compared."], "values": {"formation_energy_eV_per_atom": -0.776, "energy_above_hull_meV_per_atom": 38, "cohesive_energy_eV_per_atom": 4.6, "band_gap_eV": 0.0, "states_at_fermi_level_per_eV_per_atom": 0.51, "unenhanced_sommerfeld_coefficient_mJ_per_K2_per_mol_of_atoms": 1.21, "density_g_per_cm3": 9.51, "volume_Å3_per_atom": 22.62, "magnetic_order": "none", "formation_energy_with_spin_orbit_eV_per_atom": -0.8, "band_gap_with_spin_orbit_eV": 0.0, "states_at_fermi_level_with_spin_orbit_per_eV_per_atom": 0.47, "dimensions_of_bonding": 3, "is_polar": false, "nearest_neighbours_Å": {"Y–Cu": 3.04, "Y–Au": 3.09}, "neighbours": {"Y1": "8 Au at 3.10 Å and 6 Y (4 at 3.57 and 2 at 3.61 Å)", "Y2": "8 Au (4 at 3.09 and 4 at 3.11 Å) and 6 Y (4 at 3.57, 1 at 3.60 and 1 at 3.61 Å)", "Y3": "4 Cu at 3.04 Å, 4 Au at 3.09 Å and 6 Y (1 at 3.39, 4 at 3.57 and 1 at 3.60 Å)", "Cu": "8 Y at 3.04 Å and 2 Au at 3.48 Å", "Au1": "8 Y (4 at 3.09 and 4 at 3.10 Å) and 6 Au (4 at 3.57, 1 at 3.61 and 1 at 3.62 Å)", "Au2": "8 Y (4 at 3.09 and 4 at 3.11 Å), 1 Cu at 3.48 Å and 5 Au (4 at 3.57 and 1 at 3.61 Å)"}, "shortest_distances_of_other_pairs_Å": {"Cu–Cu": 3.57}, "lowest_mixture_of_other_formulas": [{"formula": "YAu", "space_group": "Cmcm", "share_of_atoms": 0.8, "formation_energy_eV_per_atom": -0.957, "structure_is_from": "the Materials Project"}, {"formula": "YCu", "space_group": "Pnma", "share_of_atoms": 0.2, "formation_energy_eV_per_atom": -0.242, "structure_is_from": "the Materials Project"}], "energy_above_that_mixture_meV_per_atom": 38}, "structure": {"cell": {"a": 3.565, "c": 17.798}, "sites": [["Y", "1a", 0, 0, 0], ["Y", "2g", 0, 0, 0.2026], ["Y", "2g", 0, 0, 0.4048], ["Cu", "1d", 0.5, 0.5, 0.5], ["Au", "2h", 0.5, 0.5, 0.1018], ["Au", "2h", 0.5, 0.5, 0.3046]], "relaxed_in": "r²SCAN", "before_relaxation": {"source": "a calculated one from the Alexandria database", "space_group": "P4/mmm", "cell": {"a": 3.568, "c": 18.146}, "sites": [["Y", "1a", 0, 0, 0], ["Y", "2g", 0, 0, 0.2026], ["Y", "2g", 0, 0, 0.4045], ["Cu", "1d", 0.5, 0.5, 0.5], ["Au", "2h", 0.5, 0.5, 0.1015], ["Au", "2h", 0.5, 0.5, 0.3045]]}}, "notes_on_the_results": {"notes": ["No lower state came from starting with parallel spins."]}, "run_times": {"relaxation_and_ground_state": ["The learned potential PET-MAD, first guess at the structure, which DFT may not use (10 atoms): 12 s on 4 vCPUs (AMD EPYC).", "Our DFT code, r²SCAN single point, 5 runs (10 atoms): from 8 s (144 k-points, light settings) to 19 s (144 k-points, spin-polarised, light settings) on 4 vCPUs (AMD EPYC), summing to 70 s.", "Our DFT code, r²SCAN relaxation, 2 runs (10 atoms, 4 steps): 13 s (256 k-points) and 13 s (392 k-points) on 16 vCPUs (AMD EPYC).", "Our DFT code, r²SCAN single point with band energies (10 atoms, 256 k-points, bands at 124 k-points): 11 s on 16 vCPUs (AMD EPYC).", "Our DFT code, r²SCAN single point with density of states (10 atoms, 98 k-points, 784-point k-mesh for the density of states): 20 s on 4 vCPUs (AMD EPYC).", "Our DFT code, r²SCAN+SOC single point with density of states (10 atoms, 98 k-points, 784-point k-mesh for the density of states): 28 s on 16 vCPUs (AMD EPYC).", "Together these used 24 vCPU-minutes."]}}